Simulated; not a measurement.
{"material": "amorphous SiO₂/largely crystalline HfO₂ with an oxide layer of Mo, at 3.6×10¹⁴ cations/cm²", "family": "thinner and thicker dipole layers between amorphous silica and largely crystalline hafnia", "design": {"dopant": "Mo", "codopant": null, "share": 50, "cations": 4}, "added_cations_1e14_per_cm2": {"Mo": 3.63}, "method": "Learned potentials made this structure. NEP89 quenched the two films, and PET-MAD relaxed them, and then, with every mass set to 25 u, melted the middle of the stack at 5000 K, held it at 3200 K for 4.5 ps, cooled it to 1400 K in 9 ps and then to 100 K, and relaxed it. r²SCAN at 500 eV (PAW, Γ point, dipole correction) then relaxed it for up to 12 steps, towards 0.12 eV/Å. Atoms tagged 0 stayed where the potentials put them, and those tagged 2 moved as one body. The undoped stacks' and crystalline oxides' values were calculated beforehand in the DFT code, with the same PAW files. A threshold shift is the vacuum step of a blank, which is the same stack with a layer of HfO₂, less this stack's. The blank's layer has as many cations as this one. What HSE06 adds to the blank is taken from a blank with eight. No cell was tested for whether bonds still join the silica to the hafnia.", "check_against_measurements": "At this dose the method failed its check. With La, Al and Y, mean shifts from the blank were 0.165 V off, where predicting no shift gives 0.166, though the three came out in the measured order. From the stack with no layer, which wasn't the check's zero, they were 0.05 V off. The measured values were interpolated or scaled from other doses, and the other elements and quantities are unchecked at this one. No measured shift was compared for Mo.", "limits": "There is no silicon channel, gate metal or fixed charge, and the layer was put at the interface by hand. The potentials have no explicit long-range electrostatics. PET-MAD's energies favour large dipoles more than r²SCAN's do, so it probably exaggerates differences between layers. The slab's free faces can set its gap. The melt's height is fixed by an assumed volume for each oxide, which the added thickness mostly repeats.", "note": "This is one small glass. Its step scatters from glass to glass by 0.6 to 1.2 V, depending on the layer, so only the mean of many is a prediction. A state's shares are as the DFT code divides it among the atoms, and another division would give other shares.", "zero_of_the_shifts": "The blank only adds HfO₂ to HfO₂, which should shift nothing, yet its vacuum step lies 0.21 ± 0.05 V from that of the stack with no layer, for an unknown cause. So the zero of these shifts is unsure by about that much, and those from the blank were mostly more negative than the measured ones. This layer's mean shift is negative from the blank and positive from the stack with no layer, so the calculation doesn't show which way it moves a threshold.", "r2SCAN": {"vacuum_step_hafnia_less_silica_eV": -1.054, "slab_gap_eV": 2.297, "highest_filled_state_shares": {"Si": 0.0, "O": 0.95, "Hf": 0.05, "Mo": 0.0}, "lowest_empty_state_shares": {"Si": 0.01, "O": 0.36, "Hf": 0.01, "Mo": 0.63}, "threshold_shift_V": -0.885, "largest_force_left_eV_per_angstrom": 0.09, "dopants": {"Mo": {"effective_coordination_number": 4.18, "oxygen_bond_angstrom": 1.809, "share_of_its_oxygens_on_Si": 0.13, "share_of_its_oxygens_on_Hf": 0.4}}, "Si_O_Si_bridges": 47, "oxygens_on_one_Si": 2, "O_O_bonds": 0}, "structure_from_the_learned_potentials": {"cell_angstrom": [10.5, 10.5, 29.0], "elements": "Si O O Si O O O O O O O O O O Si O O O O Si O Si O Si O O O Si O O Si O Si Si O O O O O Si O O Si Si Si Si Si O O O O O O Si Si O O O Si Si Si Si O O O O O O Si Si O O O O O Hf O O Hf Hf O O O Hf Hf O Hf O Hf O O Hf O O O O O O O O O O Hf Hf O Hf O Hf Hf Hf O O Hf O O O O O O O O Hf O O O O O O Hf O O Hf O Hf Hf O Hf O Hf Hf Hf O O O Mo Mo Mo O O O O O O O O O O Mo O O", "tags": "0110000011001011011111110101001001100110111010111110011011000011000001101222211212122212221112222212212111211111211122111211212112221111222121221111111111111111", "positions_angstrom": [[5.218, 5.362, 8.07], [1.134, 5.835, 11.541], [8.057, 3.886, 9.302], [4.324, 3.213, 6.182], [1.137, 1.319, 5.997], [6.629, 0.207, 6.2], [0.399, 10.289, 8.152], [4.559, 6.758, 7.512], [2.531, 3.862, 10.233], [2.644, 0.939, 12.815], [2.836, 3.386, 5.54], [2.194, 7.564, 6.727], [0.818, 8.059, 9.993], [7.838, 1.337, 8.317], [1.414, 2.995, 9.43], [9.435, 6.099, 10.097], [4.456, 1.588, 6.31], [9.019, 9.214, 9.813], [5.861, 7.116, 11.928], [10.359, 1.35, 11.297], [5.418, 5.579, 9.658], [4.439, 9.804, 9.465], [3.702, 0.268, 10.525], [6.097, 2.808, 11.82], [0.028, 6.51, 5.579], [10.046, 10.358, 11.849], [10.154, 7.907, 7.732], [0.088, 6.904, 10.929], [5.563, 3.87, 5.306], [4.366, 4.037, 7.604], [1.803, 2.291, 13.246], [4.326, 9.26, 6.359], [7.028, 4.199, 6.007], [9.371, 4.806, 9.147], [9.722, 7.773, 11.999], [3.38, 8.829, 8.724], [7.637, 2.713, 6.216], [5.598, 8.932, 10.169], [4.826, 1.966, 12.304], [1.472, 2.885, 6.276], [3.688, 5.746, 11.658], [7.505, 9.234, 12.012], [5.977, 8.738, 11.725], [0.607, 7.782, 6.409], [2.392, 4.798, 11.569], [0.201, 0.11, 6.53], [9.031, 9.151, 11.463], [5.928, 4.412, 11.92], [0.319, 2.188, 12.596], [8.823, 0.96, 14.789], [4.95, 9.758, 12.538], [1.792, 2.91, 7.868], [9.182, 0.542, 6.219], [5.253, 5.746, 11.269], [7.855, 2.306, 9.599], [9.522, 5.233, 7.629], [6.421, 2.252, 10.34], [1.06, 1.59, 10.192], [10.381, 8.952, 8.965], [7.81, 1.194, 6.715], [5.103, 0.162, 6.752], [3.623, 8.076, 7.298], [0.086, 3.87, 9.577], [8.985, 1.829, 10.626], [5.194, 0.178, 8.359], [0.514, 9.245, 5.695], [6.644, 5.122, 7.302], [0.252, 3.848, 5.803], [9.777, 5.136, 6.041], [4.04, 0.568, 12.082], [1.927, 9.994, 17.925], [8.309, 4.967, 5.32], [0.382, 9.848, 20.064], [5.479, 8.453, 21.87], [5.48, 5.734, 21.685], [1.982, 6.988, 23.267], [1.981, 5.734, 21.685], [4.752, 9.082, 15.24], [8.958, 6.005, 19.513], [5.477, 1.733, 23.259], [3.706, 7.085, 19.831], [3.727, 0.44, 23.624], [3.664, 9.779, 20.035], [7.228, 9.57, 22.156], [0.229, 4.325, 22.173], [1.976, 3.208, 21.877], [3.654, 8.527, 18.42], [7.225, 2.88, 23.693], [8.976, 1.733, 23.261], [8.978, 3.211, 21.88], [4.811, 10.185, 17.914], [7.103, 3.38, 18.344], [7.188, 1.848, 19.79], [7.228, 8.134, 23.689], [1.972, 0.484, 21.672], [8.983, 5.739, 21.692], [8.975, 0.486, 21.672], [1.981, 8.455, 21.869], [7.301, 7.14, 19.791], [0.226, 2.879, 23.695], [5.477, 0.482, 21.671], [2.169, 4.59, 18.102], [3.728, 4.323, 22.166], [2.078, 0.736, 19.584], [0.15, 4.608, 19.793], [5.526, 6.103, 19.572], [3.73, 8.136, 23.688], [1.942, 5.978, 19.549], [3.834, 3.399, 18.511], [0.518, 3.233, 18.154], [5.402, 4.724, 18.11], [5.456, 2.178, 17.992], [5.479, 6.986, 23.268], [6.13, 1.277, 14.972], [3.743, 4.61, 20.102], [3.778, 1.9, 19.949], [7.225, 0.438, 23.628], [3.732, 5.691, 23.64], [9.012, 2.644, 18.337], [6.901, 9.795, 16.665], [0.22, 1.526, 16.851], [3.73, 9.571, 22.152], [7.248, 4.602, 20.031], [2.296, 2.108, 17.938], [7.23, 5.691, 23.646], [8.675, 6.312, 15.263], [8.98, 8.457, 21.878], [9.107, 10.01, 18.238], [9.06, 0.976, 19.575], [5.479, 3.207, 21.874], [0.237, 5.692, 23.649], [1.975, 1.733, 23.26], [8.251, 5.084, 17.743], [5.466, 0.768, 19.563], [7.411, 8.648, 18.29], [5.495, 7.664, 18.105], [0.23, 9.573, 22.154], [0.224, 0.438, 23.629], [8.982, 6.99, 23.274], [0.243, 8.638, 18.467], [7.228, 4.325, 22.171], [0.206, 7.14, 19.858], [3.726, 2.88, 23.689], [0.234, 8.136, 23.688], [8.881, 4.789, 15.94], [5.304, 10.456, 16.035], [7.738, 2.204, 14.598], [9.085, 7.512, 17.984], [1.227, 9.958, 15.334], [1.723, 2.253, 14.848], [0.416, 1.882, 19.756], [7.038, 9.814, 19.904], [1.936, 7.456, 18.032], [2.371, 3.754, 12.811], [3.624, 0.85, 16.024], [0.036, 4.512, 16.52], [7.321, 2.383, 12.805], [1.712, 0.86, 16.128], [8.934, 3.7, 14.413], [7.382, 3.33, 16.171]]}, "structure_after_r2SCAN": {"cell_angstrom": [10.5, 10.5, 29.0], "elements": "Si O O Si O O O O O O O O O O Si O O O O Si O Si O Si O O O Si O O Si O Si Si O O O O O Si O O Si Si Si Si Si O O O O O O Si Si O O O Si Si Si Si O O O O O O Si Si O O O O O Hf O O Hf Hf O O O Hf Hf O Hf O Hf O O Hf O O O O O O O O O O Hf Hf O Hf O Hf Hf Hf O O Hf O O O O O O O O Hf O O O O O O Hf O O Hf O Hf Hf O Hf O Hf Hf Hf O O O Mo Mo Mo O O O O O O O O O O Mo O O", "tags": "0110000011001011011111110101001001100110111010111110011011000011000001101222211212122212221112222212212111211111211122111211212112221111222121221111111111111111", "positions_angstrom": [[5.218, 5.362, 8.07], [1.122, 5.813, 11.558], [8.058, 3.857, 9.306], [4.324, 3.213, 6.182], [1.137, 1.319, 5.997], [6.629, 0.207, 6.2], [0.399, 10.289, 8.152], [4.559, 6.758, 7.512], [2.527, 3.862, 10.237], [2.685, 0.929, 12.87], [2.836, 3.386, 5.54], [2.194, 7.564, 6.727], [0.813, 8.046, 9.989], [7.838, 1.337, 8.317], [1.418, 2.986, 9.436], [9.436, 6.081, 10.095], [4.456, 1.588, 6.31], [9.026, 9.216, 9.82], [5.874, 7.084, 11.917], [10.396, 1.336, 11.336], [5.414, 5.56, 9.66], [4.444, 9.805, 9.475], [3.751, 0.276, 10.564], [6.158, 2.795, 11.944], [0.028, 6.51, 5.579], [10.066, 10.338, 11.868], [10.154, 7.907, 7.732], [0.088, 6.886, 10.927], [5.563, 3.87, 5.306], [4.366, 4.037, 7.604], [1.835, 2.271, 13.314], [4.326, 9.26, 6.359], [7.028, 4.199, 6.007], [9.367, 4.787, 9.145], [9.726, 7.758, 11.996], [3.38, 8.829, 8.724], [7.637, 2.713, 6.216], [5.595, 8.918, 10.174], [4.924, 1.89, 12.425], [1.472, 2.885, 6.276], [3.679, 5.738, 11.657], [7.51, 9.214, 12.004], [5.982, 8.707, 11.728], [0.607, 7.782, 6.409], [2.388, 4.78, 11.584], [0.201, 0.11, 6.53], [9.04, 9.142, 11.469], [5.9, 4.39, 11.941], [0.347, 2.151, 12.658], [8.917, 1.39, 15.105], [4.949, 9.691, 12.566], [1.792, 2.91, 7.868], [9.182, 0.542, 6.219], [5.244, 5.718, 11.272], [7.879, 2.277, 9.633], [9.522, 5.233, 7.629], [6.504, 2.207, 10.477], [1.089, 1.586, 10.222], [10.381, 8.952, 8.965], [7.81, 1.194, 6.715], [5.103, 0.162, 6.752], [3.623, 8.076, 7.298], [0.083, 3.848, 9.563], [9.029, 1.817, 10.65], [5.194, 0.178, 8.359], [0.514, 9.245, 5.695], [6.644, 5.122, 7.302], [0.252, 3.848, 5.803], [9.777, 5.136, 6.041], [4.08, 0.534, 12.137], [2.026, 10.303, 18.317], [8.309, 4.967, 5.32], [0.494, 10.157, 20.445], [5.586, 8.77, 22.252], [5.588, 6.051, 22.068], [2.09, 7.306, 23.65], [2.089, 6.052, 22.068], [5.026, 9.536, 15.461], [9.07, 6.322, 19.897], [5.584, 2.05, 23.641], [3.818, 7.401, 20.217], [3.835, 0.757, 24.006], [3.779, 10.098, 20.417], [7.336, 9.888, 22.538], [0.337, 4.643, 22.556], [2.084, 3.525, 22.259], [3.764, 8.842, 18.807], [7.333, 3.197, 24.075], [9.083, 2.05, 23.644], [9.086, 3.528, 22.263], [4.896, 10.503, 18.279], [7.215, 3.688, 18.699], [7.279, 2.176, 20.159], [7.336, 8.452, 24.072], [2.08, 0.802, 22.055], [9.09, 6.056, 22.074], [9.083, 0.803, 22.055], [2.088, 8.772, 22.252], [7.408, 7.462, 20.178], [0.334, 3.197, 24.077], [5.585, 0.799, 22.054], [2.258, 4.894, 18.481], [3.836, 4.64, 22.548], [2.181, 1.048, 19.958], [0.242, 4.918, 20.147], [5.637, 6.413, 19.955], [3.838, 8.454, 24.07], [2.05, 6.289, 19.929], [3.934, 3.706, 18.877], [0.614, 3.528, 18.505], [5.512, 5.035, 18.493], [5.565, 2.482, 18.339], [5.587, 7.304, 23.651], [6.214, 1.725, 15.355], [3.849, 4.924, 20.471], [3.884, 2.222, 20.31], [7.333, 0.756, 24.011], [3.84, 6.009, 24.023], [9.113, 2.919, 18.686], [7.003, 10.198, 17.092], [0.344, 1.857, 17.13], [3.837, 9.888, 22.534], [7.364, 4.918, 20.394], [2.393, 2.404, 18.28], [7.337, 6.009, 24.028], [8.829, 6.663, 15.689], [9.087, 8.775, 22.26], [9.218, 10.322, 18.622], [9.144, 1.283, 19.956], [5.587, 3.524, 22.256], [0.344, 6.01, 24.031], [2.083, 2.05, 23.642], [8.392, 5.389, 18.101], [5.563, 1.081, 19.931], [7.522, 8.966, 18.683], [5.608, 7.977, 18.488], [0.338, 9.89, 22.536], [0.332, 0.755, 24.011], [9.089, 7.307, 23.656], [0.355, 8.949, 18.85], [7.336, 4.642, 22.553], [0.319, 7.454, 20.247], [3.834, 3.198, 24.072], [0.341, 8.453, 24.07], [8.98, 5.102, 16.285], [5.448, 10.858, 16.4], [7.809, 2.6, 14.847], [9.188, 7.828, 18.379], [1.3, 10.136, 15.804], [1.783, 2.277, 14.927], [0.515, 2.186, 20.098], [7.159, 10.144, 20.284], [2.052, 7.758, 18.422], [2.385, 3.73, 12.825], [3.707, 1.136, 16.393], [0.134, 4.729, 16.796], [7.354, 2.555, 13.034], [1.802, 1.117, 16.43], [8.899, 4.136, 14.635], [7.512, 3.678, 16.501]]}, "run_times": ["melt and quench of 2 cells with the learned potential PET-MAD, 64 runs (160 atoms): 2,015 to 5,347 s each on 4 vCPUs (AMD EPYC, Intel Xeon).", "r²SCAN relaxation, 128 runs (160 atoms): 120 to 696 s each on 16 vCPUs (AMD EPYC, Intel Xeon).", "HSE06 single point, 4 runs (160 atoms): 704 to 788 s each on 16 vCPUs (AMD EPYC, Intel Xeon)."]}